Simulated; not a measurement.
{"formula": "CoUO4", "space_group": "Imma", "property": "Bader charges", "method": {"name": "r²SCAN+U (U = 2.3 eV on Co and 1 eV on uranium), with Bader's analysis of the density", "program": "our DFT code", "known_error": "In our tests on over 100 crystals, our DFT code's and VASP's mean charges of an element differed by 0.01 e in the median, and by about 0.3 e at most, in perchlorates, where our DFT code's match a calculation with all the electrons."}, "notes": ["Sites are numbered by element in the order of the structure's list, and are given only where an element's atoms differ by 0.05 e or more.", "A Bader charge is not an oxidation state: in a salt it's usually smaller, and in an alloy it also counts how the atoms share the space.", "Our own script averages the atoms' charges, and gives any maximum of the density on a bond between two like atoms of a non-metal or metalloid to those atoms.", "The values leave out spin–orbit coupling.", "The remaining notes are on the crystal's structure and ground state.", "In our tests on oxides, the gap in r²SCAN with a U missed measured ones by 0.5 eV on average, and was about as often too wide as too narrow.", "With spin–orbit coupling a gap in r²SCAN+U is usually too narrow, so it needn't be nearer the real one than the gap without.", "r²SCAN+U can choose the wrong magnetic order, or give one to a crystal that really has none."], "structure": {"cell": {"a": 6.504, "b": 6.984, "c": 6.519}, "sites": [["Co", "4a", 0, 0, 0], ["U", "4e", 0, 0.25, 0.4707], ["O", "8h", 0, 0.0216, 0.6953], ["O", "8i", 0.2006, 0.25, 0.028]], "relaxed_in": "r²SCAN+U (U = 2.3 eV on Co and 1 eV on uranium)", "starting_structure": "a measured one from the Crystallography Open Database"}, "values": {"mean_charges_e": {"Co": 1.47, "U": 3.03, "O": -1.12}, "charges_of_unlike_sites_e": {"O1": -1.15, "O2": -1.1}, "mean_basin_volumes_Å3": {"Co": 9.5, "U": 14.1, "O": 12.6}}, "ground_state": {"method": "r²SCAN+U", "program": "our DFT code", "energy_above_hull_meV_per_atom": 10, "magnetic_order": "antiferromagnetic"}, "run_times": {"this_property": ["Our DFT code, r²SCAN+U single point with Bader charges (24 atoms, 128 k-points, spin-polarised): 1.7 min on 16 vCPUs (AMD EPYC)."]}}